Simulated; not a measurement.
{"formula": "ErNiGa", "space_group": "Pnma", "property": "Bader charges", "method": {"name": "r²SCAN, with Bader's analysis of the density", "program": "our DFT code", "known_error": "In our tests on ten compounds of lanthanides with 4f in the core, our DFT code's charge on the lanthanide was 0.03 to 0.08 e higher than VASP's, and no other element's differed by more."}, "notes": ["A Bader charge is not an oxidation state: in a salt it's usually smaller, and in an alloy it also counts how the atoms share the space.", "Our own script averages the atoms' charges, and gives any maximum of the density on a bond between two like atoms of a non-metal or metalloid to those atoms.", "Electrons between the atoms, as in an electride, count as an atom's unless the density has a maximum there.", "The remaining notes are on the crystal's structure and ground state.", "Er is calculated as trivalent, with its 4f electrons held in the core, so their moment and levels are left out. Its PAW file is pslibrary's, regenerated with an added f projector that was set by agreement with VASP."], "caution": "The crystal's structure or ground state is in some doubt; see the notes after the results.", "structure": {"cell": {"a": 6.76, "b": 4.243, "c": 7.203}, "sites": [["Er", "4c", 0.0175, 0.25, 0.1967], ["Ni", "4c", 0.2915, 0.25, 0.9066], ["Ga", "4c", 0.1779, 0.25, 0.5788]], "relaxed_in": "r²SCAN", "starting_structure": "a calculated one from the Materials Project"}, "values": {"mean_charges_e": {"Er": 1.52, "Ni": -0.99, "Ga": -0.53}, "mean_basin_volumes_Å3": {"Er": 15.7, "Ni": 17.7, "Ga": 18.2}}, "ground_state": {"method": "r²SCAN", "program": "our DFT code", "energy_above_hull_meV_per_atom": 0, "magnetic_order_without_4f_moments": "none"}, "notes_on_the_results": {"notes": ["The remaining notes are on the crystal's structure and ground state.", "Learned potentials relaxed some other structures of this formula and put them higher, and DFT didn't calculate them, so one may still be lower."]}, "run_times": {"this_property": ["Our DFT code, r²SCAN single point with Bader charges (12 atoms, 450 k-points): 20 s on 16 vCPUs (AMD EPYC)."]}}